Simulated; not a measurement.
{"material": "amorphous Ca₀.₆Ga₀.₄O₁.₂ on monolayer MoS₂", "family": "amorphous insulators on monolayer channels", "design": {"channel": "MoS2", "host": "Ca", "guest": "Ga", "share": 0.4, "nitrogen": 0}, "what": "one cell of amorphous Ca₀.₆Ga₀.₄O₁.₂", "formula": "Ca33Ga22O66", "method": "Quenched from the melt with the learned potential PET-MAD, which also gave the vibrations, and relaxed with its cell in r²SCAN (our DFT code). The gap with vibrations is from one snapshot, so its difference from the gap at rest is noisy. A gap is at Γ. It passes over one filled level for every 20 anions, and up to as many empty ones that are spread over fewer than ten atoms. The optical permittivity is from r²SCAN in VASP.", "check_against_measurements": {"summary": "This method failed its check, against 20 barriers for holes by photoemission on MoS₂ and WS₂ of one or more layers. A change of insulator was 1.31 eV off (root mean square), where 0.5 was allowed and predicting no change gives 1.28. The values were 1.0 eV off, and the worst, one each of TiO₂ and ZnO, 2.5 eV. Three changes of channel on silica were 0.95 eV off, against 0.57. Six conduction edges by internal photoemission were from 0.4 eV too low to 1.4 eV too high. These figures are from before hydrogen was tethered to the anions in the melt. The channel's gap, which the barrier for electrons subtracts, is unchecked, as are the density, the permittivity and the bonds.", "properties": {}}, "caveats": ["By our own rule, a cell is partly crystallised if its cations' strongest Bragg peak is over half a perfect crystal's. Glassy ones have 0.15 to 0.4 of it, and some lie between.", "The hybrid's gaps of these glasses can miss those of real films by about 2 eV either way. Silica's is 9.9 eV against a measured 8.9 (Afanas'ev and Stesmans, 2000)."], "quench_ps": 14.4, "partly_crystallised": false, "density_g_cm3": 3.57, "optical_permittivity_zz": 3.135, "gap_ev": {"r2scan": 3.109, "hse06": 4.155, "dielectric_dependent_pbe0": 5.517, "dielectric_dependent_pbe0_with_vibrations": 5.23}, "cations": {"Ca": {"anions_around": 5.455, "median_bond_angstrom": 2.365}, "Ga": {"anions_around": 4.045, "median_bond_angstrom": 1.852}}, "largest_force_left_ev_angstrom": 0.052, "structure_from_learned_potential": {"lattice_angstrom": [[12.228, 0.0, 0.0], [0.0, 12.228, 0.0], [0.0, 0.0, 12.228]], "sites_fractional": [["O", 0.5112, 0.9336, 0.1037], ["Ga", 0.8712, 0.3194, 0.2449], ["O", 0.7934, 0.911, 0.1571], ["O", 0.6283, 0.5327, 0.9808], ["Ca", 0.2554, 0.6898, 0.4116], ["O", 0.6512, 0.9847, 0.8301], ["Ca", 0.3463, 0.2455, 0.0047], ["O", 0.7545, 0.3355, 0.1518], ["Ca", 0.6323, 0.8158, 0.7676], ["O", 0.5854, 0.4531, 0.2759], ["O", 0.5166, 0.885, 0.6222], ["O", 0.0524, 0.8829, 0.0279], ["Ca", 0.6182, 0.7505, 0.5306], ["O", 0.8956, 0.4822, 0.2752], ["Ca", 0.6525, 0.8922, 0.0099], ["O", 0.685, 0.3158, 0.9094], ["Ca", 0.2897, 0.4951, 0.9482], ["Ca", 0.3806, 0.0092, 0.743], ["Ca", 0.9293, 0.8009, 0.7133], ["Ca", 0.1722, 0.8263, 0.1671], ["Ga", 0.4242, 0.9451, 0.5127], ["Ga", 0.5777, 0.3873, 0.9842], ["Ga", 0.0743, 0.0306, 0.0424], ["Ca", 0.6532, 0.4869, 0.6144], ["O", 0.3369, 0.6289, 0.8361], ["Ca", 0.6029, 0.1435, 0.9048], ["Ga", 0.0146, 0.2742, 0.4298], ["O", 0.0656, 0.4419, 0.7294], ["Ca", 0.621, 0.0508, 0.6543], ["O", 0.0831, 0.8555, 0.3457], ["O", 0.4776, 0.4515, 0.669], ["Ca", 0.0143, 0.0429, 0.3296], ["O", 0.2743, 0.5751, 0.5675], ["O", 0.448, 0.3972, 0.9074], ["Ga", 0.8231, 0.9407, 0.5335], ["O", 0.1428, 0.0408, 0.1804], ["Ca", 0.152, 0.8503, 0.8696], ["Ca", 0.4919, 0.8523, 0.2639], ["O", 0.3667, 0.5453, 0.3255], ["O", 0.6092, 0.2268, 0.7135], ["O", 0.2831, 0.1847, 0.3684], ["O", 0.2074, 0.0185, 0.6831], ["Ga", 0.1004, 0.322, 0.1782], ["Ca", 0.9079, 0.793, 0.068], ["O", 0.9616, 0.9316, 0.5817], ["O", 0.0601, 0.6319, 0.412], ["O", 0.0019, 0.976, 0.8014], ["O", 0.1231, 0.7581, 0.6847], ["O", 0.1822, 0.0532, 0.9347], ["O", 0.0721, 0.2335, 0.2951], ["O", 0.7731, 0.0817, 0.5669], ["Ca", 0.3591, 0.9804, 0.0072], ["Ga", 0.5411, 0.6335, 0.0473], ["O", 0.3436, 0.8561, 0.8194], ["O", 0.603, 0.2076, 0.3103], ["O", 0.3272, 0.7575, 0.2566], ["O", 0.7971, 0.7916, 0.9109], ["Ga", 0.251, 0.1438, 0.2259], ["O", 0.8375, 0.1828, 0.8083], ["Ga", 0.737, 0.2849, 0.7661], ["Ga", 0.4939, 0.4865, 0.3893], ["Ca", 0.8533, 0.2865, 0.9834], ["Ga", 0.0011, 0.7343, 0.3115], ["O", 0.0318, 0.6912, 0.1664], ["Ga", 0.9285, 0.4752, 0.7783], ["Ga", 0.0278, 0.4987, 0.3467], ["Ca", 0.9395, 0.1163, 0.6516], ["O", 0.2736, 0.3288, 0.6525], ["O", 0.9011, 0.4816, 0.9282], ["O", 0.4116, 0.3788, 0.46], ["O", 0.5338, 0.2885, 0.0912], ["O", 0.7029, 0.082, 0.0442], ["O", 0.9145, 0.6162, 0.7247], ["O", 0.9352, 0.0895, 0.0268], ["Ga", 0.3961, 0.6353, 0.209], ["O", 0.7538, 0.8395, 0.6198], ["Ca", 0.4362, 0.2867, 0.7534], ["Ca", 0.4564, 0.1779, 0.4218], ["Ca", 0.5432, 0.0993, 0.1678], ["Ca", 0.5034, 0.5572, 0.8132], ["O", 0.0887, 0.2027, 0.7334], ["O", 0.9687, 0.3329, 0.116], ["O", 0.638, 0.6361, 0.7188], ["Ca", 0.1328, 0.8958, 0.5578], ["Ga", 0.3507, 0.4476, 0.5884], ["O", 0.3953, 0.5847, 0.0682], ["Ca", 0.7699, 0.6119, 0.858], ["O", 0.2751, 0.8073, 0.0172], ["O", 0.0857, 0.4062, 0.4541], ["Ca", 0.3081, 0.7321, 0.6774], ["O", 0.7983, 0.4123, 0.7148], ["O", 0.2413, 0.2864, 0.1556], ["O", 0.8514, 0.7272, 0.2942], ["Ca", 0.9729, 0.5203, 0.1063], ["Ga", 0.1213, 0.0712, 0.7963], ["O", 0.3125, 0.8403, 0.5148], ["Ca", 0.84, 0.014, 0.8797], ["O", 0.5939, 0.5742, 0.4618], ["O", 0.8681, 0.2963, 0.3985], ["Ga", 0.772, 0.8555, 0.3], ["O", 0.6482, 0.7963, 0.356], ["O", 0.5287, 0.7389, 0.9368], ["Ga", 0.823, 0.0632, 0.1299], ["O", 0.3652, 0.1073, 0.1372], ["Ca", 0.222, 0.1659, 0.563], ["Ga", 0.1599, 0.3314, 0.7629], ["Ga", 0.6201, 0.323, 0.2148], ["O", 0.8302, 0.964, 0.3835], ["Ca", 0.2581, 0.3768, 0.3401], ["O", 0.414, 0.0906, 0.5808], ["Ca", 0.6992, 0.6057, 0.3008], ["Ca", 0.7581, 0.1471, 0.3948], ["O", 0.8644, 0.1444, 0.2447], ["O", 0.5512, 0.6757, 0.1899], ["O", 0.4824, 0.993, 0.3832], ["Ga", 0.373, 0.7491, 0.9224], ["O", 0.2243, 0.3383, 0.8946], ["O", 0.0448, 0.1456, 0.4986], ["O", 0.123, 0.467, 0.2279], ["O", 0.4224, 0.1297, 0.8777], ["Ca", 0.0811, 0.5827, 0.6105]]}, "structure_after_r2scan": {"lattice_angstrom": [[12.183, -0.228, -0.068], [-0.228, 12.187, -0.143], [-0.068, -0.143, 12.262]], "sites_fractional": [["O", 0.5078, 0.933, 0.103], ["Ga", 0.8716, 0.3221, 0.2467], ["O", 0.7885, 0.914, 0.1559], ["O", 0.6283, 0.5362, 0.9822], ["Ca", 0.2597, 0.6801, 0.4103], ["O", 0.6497, 0.984, 0.8298], ["Ca", 0.3438, 0.2446, 0.0032], ["O", 0.7554, 0.3367, 0.1522], ["Ca", 0.637, 0.8132, 0.7689], ["O", 0.5841, 0.454, 0.2751], ["O", 0.5123, 0.8817, 0.6229], ["O", 0.0516, 0.8782, 0.0283], ["Ca", 0.6144, 0.7523, 0.5285], ["O", 0.8999, 0.4841, 0.2757], ["Ca", 0.6492, 0.8935, 0.0096], ["O", 0.6847, 0.3198, 0.9074], ["Ca", 0.2852, 0.4938, 0.944], ["Ca", 0.381, 0.0059, 0.7407], ["Ca", 0.9333, 0.801, 0.7053], ["Ca", 0.1744, 0.8281, 0.1685], ["Ga", 0.4239, 0.9433, 0.5114], ["Ga", 0.5773, 0.3887, 0.9826], ["Ga", 0.0732, 0.0275, 0.0399], ["Ca", 0.6583, 0.4889, 0.615], ["O", 0.3346, 0.6261, 0.831], ["Ca", 0.6042, 0.1438, 0.9042], ["Ga", 0.0101, 0.2857, 0.4369], ["O", 0.0672, 0.4388, 0.7326], ["Ca", 0.6228, 0.0467, 0.6541], ["O", 0.0784, 0.8678, 0.3428], ["O", 0.4832, 0.4474, 0.6693], ["Ca", 0.0157, 0.0523, 0.3311], ["O", 0.2807, 0.5718, 0.5677], ["O", 0.4466, 0.3962, 0.9051], ["Ga", 0.8247, 0.9422, 0.5306], ["O", 0.1371, 0.0458, 0.1794], ["Ca", 0.1488, 0.8438, 0.8714], ["Ca", 0.4928, 0.8518, 0.2621], ["O", 0.3691, 0.5422, 0.3265], ["O", 0.609, 0.2215, 0.7129], ["O", 0.2816, 0.1771, 0.3687], ["O", 0.2073, 0.0127, 0.6797], ["Ga", 0.1024, 0.325, 0.1807], ["Ca", 0.903, 0.7923, 0.0731], ["O", 0.9644, 0.9352, 0.5782], ["O", 0.062, 0.6434, 0.4118], ["O", 0.9993, 0.9688, 0.8016], ["O", 0.1237, 0.7559, 0.6785], ["O", 0.1823, 0.048, 0.9334], ["O", 0.0755, 0.249, 0.305], ["O", 0.7737, 0.0815, 0.5658], ["Ca", 0.3582, 0.9783, 0.0019], ["Ga", 0.5385, 0.634, 0.047], ["O", 0.342, 0.8567, 0.8235], ["O", 0.6021, 0.2104, 0.3095], ["O", 0.3267, 0.7523, 0.256], ["O", 0.7905, 0.7942, 0.9146], ["Ga", 0.2527, 0.1441, 0.2232], ["O", 0.8359, 0.1833, 0.8101], ["Ga", 0.7379, 0.2844, 0.7657], ["Ga", 0.4944, 0.4843, 0.3896], ["Ca", 0.8513, 0.2889, 0.9849], ["Ga", 0.0009, 0.7397, 0.3099], ["O", 0.0337, 0.693, 0.1673], ["Ga", 0.9317, 0.4759, 0.7819], ["Ga", 0.0319, 0.5055, 0.348], ["Ca", 0.9391, 0.1193, 0.6529], ["O", 0.2737, 0.3277, 0.6549], ["O", 0.9052, 0.4828, 0.9311], ["O", 0.4113, 0.3761, 0.4607], ["O", 0.5343, 0.2886, 0.0878], ["O", 0.7025, 0.0853, 0.0443], ["O", 0.9191, 0.6162, 0.7306], ["O", 0.9352, 0.0849, 0.0267], ["Ga", 0.3942, 0.6298, 0.2088], ["O", 0.7543, 0.8413, 0.6181], ["Ca", 0.4395, 0.2825, 0.751], ["Ca", 0.4561, 0.1762, 0.4226], ["Ca", 0.5429, 0.1016, 0.1643], ["Ca", 0.5033, 0.5571, 0.8141], ["O", 0.0933, 0.1947, 0.7334], ["O", 0.9706, 0.3328, 0.1179], ["O", 0.6432, 0.634, 0.7241], ["Ca", 0.1319, 0.8874, 0.5471], ["Ga", 0.3543, 0.4458, 0.5906], ["O", 0.3928, 0.5804, 0.0669], ["Ca", 0.7733, 0.6125, 0.8614], ["O", 0.2711, 0.8013, 0.0158], ["O", 0.0812, 0.4218, 0.4636], ["Ca", 0.3083, 0.7343, 0.6756], ["O", 0.8009, 0.411, 0.7136], ["O", 0.2419, 0.2861, 0.1589], ["O", 0.8504, 0.7317, 0.2829], ["Ca", 0.9775, 0.5216, 0.1083], ["Ga", 0.1226, 0.0628, 0.7936], ["O", 0.3113, 0.8359, 0.5106], ["Ca", 0.839, 0.0114, 0.8784], ["O", 0.5964, 0.5747, 0.4641], ["O", 0.8643, 0.3024, 0.4008], ["Ga", 0.7721, 0.8582, 0.2971], ["O", 0.6494, 0.7976, 0.3575], ["O", 0.5252, 0.7372, 0.937], ["Ga", 0.8232, 0.0658, 0.1293], ["O", 0.3641, 0.1071, 0.1339], ["Ca", 0.2195, 0.1619, 0.5648], ["Ga", 0.1595, 0.3287, 0.7641], ["Ga", 0.6205, 0.3247, 0.2138], ["O", 0.8328, 0.9684, 0.3822], ["Ca", 0.2546, 0.3719, 0.3467], ["O", 0.4135, 0.0883, 0.5803], ["Ca", 0.6964, 0.6099, 0.3002], ["Ca", 0.7565, 0.1478, 0.395], ["O", 0.8647, 0.1495, 0.2458], ["O", 0.5502, 0.6767, 0.19], ["O", 0.4864, 0.9914, 0.3855], ["Ga", 0.3701, 0.747, 0.9214], ["O", 0.2178, 0.333, 0.8991], ["O", 0.0399, 0.1576, 0.5017], ["O", 0.1295, 0.4716, 0.234], ["O", 0.4224, 0.1285, 0.8769], ["Ca", 0.0833, 0.5756, 0.6097]]}, "run_times": ["r²SCAN and HSE06 on the channel in our DFT code, 2 runs (3 to 12 atoms): 8 to 30 s each on 16 vCPUs (AMD EPYC, Intel Xeon).", "melt, quench and vibrations of the glass with PET-MAD, 6 runs (121 atoms): 2,902 to 3,726 s each on 4 vCPUs (AMD EPYC).", "r²SCAN relaxation of the glass in our DFT code, 6 runs (121 atoms): 150 to 550 s each on 16 vCPUs (AMD EPYC, Intel Xeon).", "levels of the glass in our DFT code, once with HSE06 and twice with dielectric-dependent PBE0, 6 runs (121 atoms): 398 to 678 s each on 16 vCPUs (AMD EPYC, Intel Xeon).", "melt and quench of the film with PET-MAD, 16 runs (144 atoms): 1,840 to 4,546 s each on 4 vCPUs (AMD EPYC).", "relaxation of the sheet on the film with PET-MAD and D3, 16 runs (180 atoms): 439 to 1,030 s each on 4 vCPUs (AMD EPYC).", "r²SCAN+rVV10 relaxation of the stack in our DFT code, 16 runs (180 atoms): 79 to 200 s each on 16 vCPUs (AMD EPYC, Intel Xeon)."]}